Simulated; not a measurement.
{"material": "A free film of monoclinic (P2₁/c) ZrO2 with (001) faces, 7 layers of cations thick, at its crystal's own lattice, bare", "series": ["A free film of monoclinic (P2₁/c) ZrO2 with (001) faces, at its crystal's own lattice, bare. What changes is the thickness.", "A free film of a compound in the phase monoclinic (P2₁/c) with (001) faces, 7 layers of cations thick, at its crystal's own lattice, bare. What changes is the compound.", "A free film of ZrO2 with faces that come from the fluorite cube's {100}, 7 layers of cations thick, at its crystal's own lattice, bare. What changes is the phase and its face."], "method": "Plane-wave PAW DFT in VASP 6.6.1, with static nuclei and a 600 eV cutoff, on a neutral periodic film of Zr14O28 with 14 Å of vacuum and a dipole correction. It was cut from the crystal's r²SCAN+rVV10 structure (indexed on a cell of 5.130, 5.234 and 5.291 Å at 90.0°, 99.1° and 90.0°), with a face of 5.130 × 5.234 Å at 90.0°. Energies are on a 2×2 k-mesh that is shifted off Γ. Levels are on a 2×2 one with Γ, which can miss a band's edge, and so are HSE06's energies, as differences from r²SCAN+rVV10's. One-shot HSE06 is HSE06's energy and levels on r²SCAN+rVV10's orbitals, without self-consistency. There is no vibrational energy, substrate or electrode. The learned potential PET-MAD, with an electrostatic term of ours, relaxed 162 arrangements of a face on 1 cut between the layers of cations, with the inside held, and then 10 whole films. It also relaxed 3 starts made from the forms that like films take at another thickness or strain, in a smaller cell or in a like compound. With steps from PET-MAD, r²SCAN+rVV10 relaxed 1 structure. No larger cell was searched, and no other phase unless this film or a like one fell into it. Every atom was free, with no symmetry. The other functionals' values are single points on that structure and on its crystal's. By our own marks, a film keeps its phase if at most a twentieth of its middle layers' bonds break, as few are new, and as vectors they lie within 0.42 Å of the crystal's on average. A bond that moves by over 1.2 Å counts as broken.", "known_errors": ["r²SCAN+rVV10's bare surface energies, as means over Wulff shapes, against 17 measured on oxides, nearly all by calorimetry on powders: 28% off on average (our mark is 25%), and 7 are too large in size; the changes between them are 79% off (mark 50%), and 37 of 49 go the right way. This missed our marks. The measurements disagree too: monoclinic ZrO2 has 3.45 J/m² by its heat of solution (Radha et al., 2009), and 1.93 by that of adsorbing water (Drazin and Castro, 2015).", "r²SCAN+rVV10's shifts of the outer atoms, against 18 from diffraction on TiO2, Al2O3, MgO and ZnO: 64% off on average (our mark is 40%), and 12 are too large in size; 16 of 18 have the right sign. This missed our marks.", "The crystals' ionisation energies in HSE06, one-shot or self-consistent, against 9 from photoemission on oxides and GaN: 7% off on average (our mark is 10%), and 3 are too large in size; the changes between them are 71% off (mark 50%), and 24 of 27 go the right way. This missed our marks.", "A search with twice the effort, from another seed, found a lower form, by over 0.02 J/m², in 0 of 40 bare films that keep their phase. The largest gain was 0.00 J/m², or 0% of their mean surface energy.", "The records give the forms so found, but a film with no such start may have missed as much.", "In PBEsol, Quantum ESPRESSO's energies for each area differ from VASP's by 1.1% on average, in 82 of our bare films.", "On average over the 319 of our bare ZrO2 films that had both, one-shot HSE06 differs from self-consistent HSE06 by 0.2% in the energy for each area, +0.05 eV (+0.6%) in the ionisation energy and +0.12 eV (+2.4%) in the gap."], "thickness_at_the_crystal's_density_nm": 1.83, "r²SCAN+rVV10_phase": "Of the 56 bonds that its middle has as cut, it has broken 0, and it has made 0 new. As vectors they lie 0.12 Å from the crystal's. The coordination there is 6.6. So it keeps its phase.", "energies": {"about": "The film's energy over that of its crystal, for the area of its two faces, so it's their mean.", "surface_energy_J_per_m2": {"r²SCAN+rVV10": 1.831, "r²SCAN": 1.583, "PBEsol": 1.55, "LDA": 1.842, "one-shot HSE06": 1.479, "HSE06": 1.479, "spread_as_percent_of_the_main_value": 20}, "the_compound's_usual_phase": "monoclinic (P2₁/c)", "the_film's_energy_over_that_phase's_crystal_meV_per_cation": {"r²SCAN+rVV10": 438.2, "r²SCAN": 379.1, "PBEsol": 371.0, "LDA": 440.9, "one-shot HSE06": 354.1, "HSE06": 354.2}}, "r²SCAN+rVV10_stress": {"about": "The film's stress beyond its crystal's, as the mean of its two faces. It's positive where a face would shrink, and x is along the cell's first axis.", "surface_stress_N_per_m": {"xx": 2.79, "yy": 4.37, "xy": 0.02}}, "levels_eV": {"the_top's_vacuum_over_the_bottom's": {"r²SCAN+rVV10": -0.02, "r²SCAN": -0.02, "PBEsol": -0.02, "LDA": -0.02, "HSE06": -0.01}, "about_the_edges": "Against the vacuum beside each face. The film's own edges are its last filled and first empty levels, wherever in the film they lie. The crystal's edges are those of the bulk, placed by the mean potential at the middle layers' cations, so they leave out surface states and confinement.", "the_film's_own_edges": {"r²SCAN+rVV10": {"top": {"ionisation_energy": 7.31, "electron_affinity": 3.35}, "bottom": {"ionisation_energy": 7.32, "electron_affinity": 3.37}, "gap": 3.95}, "one-shot HSE06": {"top": {"ionisation_energy": 8.07, "electron_affinity": 2.92}, "bottom": {"ionisation_energy": 8.08, "electron_affinity": 2.93}, "gap": 5.15}, "HSE06": {"top": {"ionisation_energy": 8.01, "electron_affinity": 2.99}, "bottom": {"ionisation_energy": 8.03, "electron_affinity": 3.0}, "gap": 5.03}}, "the_crystal's_edges": {"r²SCAN+rVV10": {"top": {"ionisation_energy": 7.59, "electron_affinity": 3.45}, "bottom": {"ionisation_energy": 7.61, "electron_affinity": 3.46}, "gap": 4.14}, "one-shot HSE06": {"top": {"ionisation_energy": 8.33, "electron_affinity": 3.01}, "bottom": {"ionisation_energy": 8.34, "electron_affinity": 3.02}, "gap": 5.31}, "HSE06": {"top": {"ionisation_energy": 8.31, "electron_affinity": 3.08}, "bottom": {"ionisation_energy": 8.32, "electron_affinity": 3.1}, "gap": 5.22}}}, "r²SCAN+rVV10_structure": {"about": "Coordinations are Hoppe's effective ones, with their weighted bond lengths. An anion's charge is Bader's, with its hydrogens'. A face's anions are those down to 1.2 Å under its outer layer of cations.", "space_group_within_0.05_A": "P2_1", "its_cut_leaves_two_like_faces": true, "the_crystal": {"coordination": 6.7, "bond_A": 2.143, "bader_charge_e": 2.67, "anions": ["4 O on 3 cations at 2.10 Å, -1.31 e", "4 O on 4 cations at 2.21 Å, -1.36 e"]}, "layers_of_cations_from_the_top": {"coordination": [4.9, 6.3, 6.6, 6.6, 6.6, 6.3, 4.9], "bond_A": [2.067, 2.131, 2.139, 2.14, 2.139, 2.13, 2.067], "bader_charge_e": [2.6, 2.67, 2.67, 2.67, 2.67, 2.67, 2.6]}, "spacings_between_them_A": [2.658, 2.647, 2.638, 2.638, 2.647, 2.658], "their_changes_from_the_crystal's_percent": [1.7, 1.4, 1.0, 1.0, 1.4, 1.7], "each_face's_anions_and_any_foreign_ones_inside": {"top": ["2 O on 2 cations at 2.04 Å, -1.28 e", "1 O on 3 cations at 2.07 Å, -1.29 e", "1 O on 4 cations at 2.26 Å, -1.38 e"], "bottom": ["2 O on 2 cations at 2.04 Å, -1.28 e", "1 O on 3 cations at 2.07 Å, -1.29 e", "1 O on 4 cations at 2.26 Å, -1.38 e"]}, "cell_A": [[5.13, 0.0, 0.0], [0.0, 5.234, 0.0], [0.0, 0.0, 31.9]], "fractional_positions": {"O": "0.3157 0.7870 0.7811; 0.8613 0.2986 0.7708; 0.7993 0.7923 0.7288; 0.3983 0.2457 0.7167; 0.3327 0.7319 0.7000; 0.9425 0.1789 0.6846; 0.8585 0.6809 0.6470; 0.4839 0.2436 0.6301; 0.3990 0.7550 0.6188; 0.0265 0.3160 0.6005; 0.9359 0.8172 0.5651; 0.5672 0.2513 0.5461; 0.4780 0.7393 0.5367; 0.1101 0.1734 0.5173; 0.0172 0.6735 0.4827; 0.6492 0.2395 0.4633; 0.5602 0.7514 0.4539; 0.1913 0.3170 0.4350; 0.1011 0.8160 0.3995; 0.7284 0.2553 0.3811; 0.6436 0.7438 0.3699; 0.2689 0.1814 0.3530; 0.1855 0.6796 0.3153; 0.7947 0.2320 0.3001; 0.7294 0.7457 0.2832; 0.3280 0.2923 0.2712; 0.2663 0.7988 0.2291; 0.8118 0.2872 0.2189", "Zr": "0.5557 0.5431 0.7526; 0.0907 0.0313 0.7454; 0.6200 0.9535 0.6713; 0.1765 0.4525 0.6601; 0.6995 0.5400 0.5889; 0.2621 0.0385 0.5765; 0.7817 0.9531 0.5062; 0.3455 0.4531 0.4938; 0.8653 0.5387 0.4235; 0.4280 0.0402 0.4111; 0.9511 0.9528 0.3399; 0.5075 0.4537 0.3287; 0.0371 0.5316 0.2546; 0.5718 0.0432 0.2474"}}, "run_times": ["a crystal's r²SCAN+rVV10 relaxation in VASP, with steps from PET-MAD (12 atoms): 274 s on 16 vCPUs (AMD EPYC).", "a search of the faces with the learned potential PET-MAD, 2 runs (42 atoms): 95 to 209 s each on 16 vCPUs (Intel Xeon).", "a film's r²SCAN+rVV10 relaxation in VASP, with steps from PET-MAD (42 atoms): 416 s on 16 vCPUs (Intel Xeon).", "relaxations with the learned potential PET-MAD (42 atoms): 39 s on 8 vCPUs (AMD EPYC).", "a film's single points in VASP, in r²SCAN+rVV10, r²SCAN, PBEsol and the LDA, with Bader's charges by critic2 (42 atoms): 717 s on 16 vCPUs (AMD EPYC).", "a film's one-shot HSE06 single point in VASP, after one in r²SCAN+rVV10 (42 atoms): 473 s on 16 vCPUs (AMD EPYC).", "a film's HSE06 single point in VASP, after one in r²SCAN+rVV10 (42 atoms): 2,291 s on 32 vCPUs (Intel Xeon).", "a crystal's single points in VASP, in r²SCAN+rVV10, r²SCAN, PBEsol and the LDA, with Bader's charges by critic2 (12 atoms): 157 s on 8 vCPUs (Intel Xeon).", "a crystal's one-shot HSE06 single point in VASP, after one in r²SCAN+rVV10, 2 runs (12 atoms): 108 to 197 s each on 8 vCPUs (AMD EPYC, Intel Xeon).", "a crystal's HSE06 single point in VASP, after one in r²SCAN+rVV10 (12 atoms): 645 s on 16 vCPUs (Intel Xeon).", "a crystal's single points in VASP, in r²SCAN+rVV10, r²SCAN, PBEsol and the LDA, with Bader's charges by critic2 (12 atoms): 179 s on 16 vCPUs (AMD EPYC).", "a crystal's HSE06 single point in VASP, after one in r²SCAN+rVV10 (12 atoms): 1,148 s on 32 vCPUs (AMD EPYC)."]}